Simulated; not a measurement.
{"formula": "SrSm2Al2O7", "space_group": "I4/mmm", "property": "lattice thermal conductivity", "of": {"temperature_K": 300}, "method": {"name": "the phonons' Boltzmann equation with three-phonon, four-phonon and isotope scattering, and wave-like tunnelling between branches, on forces from r²SCAN", "program": "Our DFT code, phono3py 4.13 and FourPhonon 1.3, with our own scripts for the force constants", "known_error": "In our test of r²SCAN near 300 K on 44 crystals that are bonded in three dimensions, it lay typically 13% above single crystals' measured values and 50% above polycrystals', and one in ten was off by a factor of 2."}, "notes": ["The crystal is taken as perfectly ordered, and any mixing of its elements on one kind of site, as in a solid solution, would usually lower the conductivity, and greatly if their masses differ widely.", "The conductivity is a mean over directions, for the perfect lattice as it is at 0 K, whether or not that survives to this temperature.", "The force constants were fitted to the forces in 76 randomly displaced supercells, with Born charges found by perturbation theory in our DFT code with r²SCAN.", "The strongest bonds set the cubic forces' share, which says little of a loosely held atom.", "The carriers' medians are weighted by the heat that each mode carries, and that of the free path needn't be the product of the other two. These medians follow whichever modes still carry the heat, so more scattering can raise them.", "Branches are counted from the lowest at each wavevector.", "The phonons' mesh has 726 wavevectors, and a listed mode's share of the heat is that of all its equivalent wavevectors together. The modes nearest Γ also stand for the longer waves that the mesh misses, so their shares, and those of the lowest frequencies, depend on the mesh. The four-phonon rates are sampled at random, so the lifetime and share of a mode that is scattered mostly that way can be far off.", "Tunnelling between branches is in the conductivity, and is left out of the shares of the heat and of the medians.", "The 4f levels of Sm, which scatter phonons and hold heat in a real crystal, are left out.", "An element's sites are numbered in the order in which the structure lists them.", "Wavevectors q are in the reciprocal axes of the conventional cell.", "Our tests of these vibrations against measurement had no crystal with a partly filled 4f shell in the core.", "The remaining notes are on the crystal's structure and ground state.", "Sm is calculated as trivalent, with its 4f electrons held in the core, so their moment and levels are left out. Its PAW file is pslibrary's, regenerated with an added f projector that was set by agreement with VASP.", "Sm's empty 4f level may really lie below the conduction band, and narrow the gap.", "The gap in r²SCAN is usually too narrow, unless a real 4f level lies inside it."], "structure": {"cell": {"a": 3.71, "c": 19.926}, "sites": [["Sr", "2a", 0, 0, 0], ["Sm", "4e", 0, 0, 0.1811], ["Al", "4e", 0, 0, 0.4065], ["O", "2b", 0, 0, 0.5], ["O", "4e", 0, 0, 0.2973], ["O", "8g", 0, 0.5, 0.103]], "relaxed_in": "r²SCAN", "starting_structure": "a calculated one from the Open Quantum Materials Database"}, "values": {"conductivity_W_per_m_K": 7.0, "conductivity_by_axis_W_per_m_K": {"a": 7.7, "b": 7.7, "c": 5.5}, "isotopically_pure_conductivity_W_per_m_K": 7.0, "conductivity_in_100_nm_grains_W_per_m_K": 5.2, "conductivity_by_axis_within_one_100_nm_grain_W_per_m_K": {"a": 5.8, "b": 5.8, "c": 3.9}, "frequency_below_which_heat_is_carried_in_100_nm_grains_cm-1": {"50%": 138, "90%": 481}, "percent_of_heat_by_the_lowest_three_branches_in_100_nm_grains": 40, "lattice_thermal_diffusivity_mm2_per_s": 2.5, "isochoric_heat_capacity_MJ_per_m3_K": 2.76, "heat_carriers": {"median_free_path_nm": 16, "median_speed_km_per_s": 3.5, "median_lifetime_ps": 5.0, "percent_of_heat_capacity_that_carries_half_the_heat": 1.2}, "frequency_below_which_heat_is_carried_cm-1": {"50%": 80, "90%": 459}, "percent_of_heat_by_frequency_cm-1": {"0 to 100": 56, "100 to 200": 11, "200 to 300": 7, "300 to 400": 9, "400 to 500": 10, "500 to 600": 3, "over 600": 3}, "percent_of_heat_by_branch": {"1": 20, "2": 22, "3": 14, "4": 2, "5": 3, "6": 1, "7 to 36": 38}, "modes_that_carry_the_most_heat": [{"branch": 1, "at": "q = (1/11, 0, 0)", "equivalent_wavevectors": 4, "frequency_cm-1": 36, "speed_km_per_s": 4.3, "lifetime_ps": 47, "percent_of_heat": 4.8}, {"branch": 3, "at": "q = (1/11, 0, 0)", "equivalent_wavevectors": 4, "frequency_cm-1": 55, "speed_km_per_s": 6.4, "lifetime_ps": 18, "percent_of_heat": 4.2}, {"branch": 2, "at": "q = (1/11, 0, 1/3)", "equivalent_wavevectors": 8, "frequency_cm-1": 43, "speed_km_per_s": 4.1, "lifetime_ps": 27, "percent_of_heat": 4.0}, {"branch": 3, "at": "q = (1/11, 0, 1/3)", "equivalent_wavevectors": 8, "frequency_cm-1": 70, "speed_km_per_s": 6.5, "lifetime_ps": 10, "percent_of_heat": 3.8}, {"branch": 2, "at": "q = (1/11, 0, 0)", "equivalent_wavevectors": 4, "frequency_cm-1": 37, "speed_km_per_s": 4.2, "lifetime_ps": 32, "percent_of_heat": 3.2}, {"branch": 1, "at": "q = (1/11, 0, 1/3)", "equivalent_wavevectors": 8, "frequency_cm-1": 34, "speed_km_per_s": 3.5, "lifetime_ps": 27, "percent_of_heat": 2.8}, {"branch": 3, "at": "q = (0, 0, 1/3)", "equivalent_wavevectors": 2, "frequency_cm-1": 36, "speed_km_per_s": 6.4, "lifetime_ps": 37, "percent_of_heat": 2.4}, {"branch": 2, "at": "q = (1/11, 1/11, 1/3)", "equivalent_wavevectors": 8, "frequency_cm-1": 50, "speed_km_per_s": 3.5, "lifetime_ps": 21, "percent_of_heat": 2.0}], "heat_capacity_weighted_anharmonic_linewidth_percent_of_frequency": 2.6, "cubic_forces_at_classical_thermal_displacements_percent_of_harmonic": 11, "four_phonon_percent_of_heat_carrying_phonons_scattering": 15, "tunnelling_percent_of_conductivity": 10}, "ground_state": {"method": "r²SCAN", "program": "our DFT code", "energy_above_hull_meV_per_atom": 0, "magnetic_order_without_4f_moments": "none"}, "notes_on_the_results": {"notes": ["The conductivity would be 20% higher without four-phonon scattering, and 1% lower in the relaxation-time approximation.", "Our own correction for the longest sound waves, which phono3py's mesh samples poorly, gives 12% of the conductivity.", "The grains' walls are taken to scatter every phonon. The conductivity in grains includes 0.67 W/(m K) of tunnelling, which was calculated again with the walls' scattering added to the modes' widths. The values by axis within one grain include tunnelling.", "Tunnelling isn't calculated again for the mean values without four-phonon scattering and with one isotope of each element, but is held at 0.67 W/(m K).", "By the fitted force constants, the lowest optical mode at Γ is 89 cm⁻¹, moving the atoms mostly perpendicular to c, with 91% of its kinetic energy on Sm; and the lowest mode of the waves that double the cell, at q = (1/2, 1/2, 0), is 45 cm⁻¹, moving the atoms mostly perpendicular to c, with 52% of its kinetic energy on O (31% on O2 and 15% on O3) and 44% on Sm. A mode can be low because its atoms are heavy, so these shares needn't show which atom is held most loosely.", "A separate calculation of its harmonic spectrum, by frozen waves, found no imaginary mode at its own wavevectors."]}, "run_times": {"this_property": ["Drawing of randomly displaced supercells: 2 s on 4 vCPUs (AMD EPYC).", "Our DFT code, r²SCAN single point, 48 runs: from 8 s to 13 s (both of those: 60 atoms, 2×2×2 k-mesh) on 16 vCPUs (AMD EPYC), summing to 7.9 min.", "Our DFT code, r²SCAN single point, 32 runs: from 14 s (36 atoms, 12 k-points) to 23 s (60 atoms, 6 k-points) on 4 vCPUs, summing to 10 min.", "Our DFT code, r²SCAN DFPT permittivity and Born charges with their ground state (12 atoms, 72 k-points, 72-point k-mesh for the field's response in a reduced basis, 400-point k-mesh for the sum of the electric susceptibility): 2.2 min on 4 vCPUs (AMD EPYC).", "phono3py and FourPhonon, phonon Boltzmann transport with three-phonon scattering and randomly sampled four-phonon processes, after a fit of force constants to given forces (12 atoms, 726 three-phonon q-points): 4.9 min on 16 vCPUs (AMD EPYC).", "Together these used 4.2 vCPU-hours."]}}